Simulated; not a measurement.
{"formula": "Sr2YGaS5", "space_group": "Cmc2_1", "property": "band gap under pressure", "method": {"name": "r²SCAN, from cells of slightly less and more volume with the shape and atoms relaxed, at 0 K", "program": "dft", "known_error": "In our tests of r²SCAN on nine mostly stiff crystals without moments, the gap's dE/d ln V was on average 1.0 eV from the measured one and its dE/dP 7 meV per GPa, though a soft crystal's error per GPa can be many times that."}, "notes": ["The remaining notes are on the crystal's structure and ground state.", "The gap in r²SCAN is typically 20 to 30% too narrow, by our tests."], "caution": "Some of these results are doubtful; see the notes after them.", "values": {"gap_slope_with_pressure_meV_per_GPa": -13.2, "gap_slope_with_log_volume_eV": 0.63, "least_direct_gap_slope_with_log_volume_eV": 0.63, "hydrostatic_bulk_modulus_GPa": 47.9}, "structure": {"cell": {"a": 3.94, "b": 17.787, "c": 12.364}, "sites": [["Sr", "4a", 0, 0.1158, 0], ["Sr", "4a", 0, 0.126, 0.3568], ["Y", "4a", 0, 0.2069, 0.6545], ["Ga", "4a", 0, 0.4439, 0.2515], ["S", "4a", 0, 0.0438, 0.6482], ["S", "4a", 0, 0.2935, 0.0069], ["S", "4a", 0, 0.319, 0.3097], ["S", "4a", 0, 0.3542, 0.6755], ["S", "4a", 0, 0.4975, 0.9094]], "relaxed_in": "r²SCAN", "starting_structure": "a calculated one from the Alexandria database"}, "ground_state": {"method": "r²SCAN", "program": "dft", "energy_above_hull_meV_per_atom": 19, "band_gap_eV": 2.23, "magnetic_order": "none"}, "notes_on_the_results": {"notes": ["With 2% less and more volume (steps of 0.02 in ln V), and the shape and atoms relaxed, the pressure changes by +1.00 and −0.92 GPa, which is a bulk modulus of 47.9 GPa. Each 1% of volume changes a by 0.21%, b by 0.43% and c by 0.36%.", "The r²SCAN gap changes by −12 meV when squeezed and by +13 meV when stretched, so dE/d ln V is 0.63 eV and dE/dP is −13.2 meV per GPa.", "The gap stays direct, so the least direct gap has nearly the same slope.", "A slope of under 1 eV in the volume is within the method's error, so even its sign is unsure."]}, "run_times": {"this_property": ["r²SCAN relaxation in a fixed cell, 8 runs (18 atoms, 120 k-points): from 16 s (1 step) to 40 s (5 steps) on 16 vCPUs (AMD EPYC), summing to 3.9 min.", "r²SCAN single point with band energies, 3 runs (18 atoms, 24 k-points, bands at 54 k-points): 15 to 16 s each on 16 vCPUs (AMD EPYC), summing to 47 s.", "Together these used 75 vCPU-minutes."]}}